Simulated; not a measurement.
{"subject": "A step of wet etching: the Al–As bond of Al(OH)₂(H₂O)–AsH₂, attacked in water by Br₂, as an oxidant, with 3 further water molecules", "context": "The cluster is a free molecule that stands for one site of AlAs, with no lattice to hold it. A metal starts with at most four neighbours here, fewer than it has in many solids, and so may react far more easily than its film. Its levels include its uptake of water, which is taken to be fast, so they aren't like for like with a nonmetal's. It can take up only the case's own few waters, which it shares with any second metal, so it may still have too few. The etchant is met in bromine water, and HBr with an oxidant. Clusters and etchants are crossed systematically, so this needn't be a workable etch, and one step's rate isn't a film's etch rate.", "cluster_smiles": "[OH][Al:1]([OH])(<-[OH2])[AsH2:2]", "etchant_smiles": "[Br:3][Br:4]", "numbered_atoms": "1 is the centre, 2 leaves it, and 3 or an atom like it attacks, and parts from 4. Protons on N, O, S and halogens are free to move, so the names are of the starting forms.", "total_charge": 0, "method": {"search": "A learned potential (OrbMol-v2), with a correction for the solvent that we fitted to DFT, searched at random for the complexes, intermediates and saddles, with protons passing directly or by way of the other molecules. It kept only paths on which the named etchant breaks the named bond, though a water may bind the centre too, and which leave the cluster's other bonds whole. So an attack by another of the molecules, on another bond or on a capping group may be faster. Most of that search ran on a quicker network that we taught to copy the potential, which then refined the lowest. A second search tried more of the waters on each metal, and other ways of sharing them and their protons, at the minima and saddles of the likelier paths, and a third did so again at those that then seemed to decide the barrier. DFT converged those that seemed clearly lower, and ωB97M-V chose among them. B3LYP-D4 binds each of a metal's ligands about 10 kJ/mol more weakly than ωB97M-V. That, and its liking for H₃O⁺, were then allowed for in choosing those forms, the paths and the side wells. All structures are closed shells, so no path by way of radicals, or of the solid's own electrons and holes, was searched.", "structures_and_vibrations": "B3LYP-D4 in PySCF, in a C-PCM continuum of water with SMD's radii (but at least 2 Å for metals), then converged the lowest candidates, followed each saddle downhill to both its ends by relaxations in short steps, and gave the vibrations, by differences of its forces. Its basis is def2-SVP on H to F, and def2-TZVP on heavier atoms without the main groups' f functions, with diffuse functions on N, chalcogens and halogens. Every structure, vibration and energy here is from DFT or beyond. ", "energies": "Final energies are single points by PySCF, in the def2-TZVPD basis with density fitting, in SMD's continuum of water at 25 °C, with SMD18's radii for Br and I and at least 2 Å for each metal. Elements past Kr have def2's scalar-relativistic core potentials, and there is no other relativity, no spin–orbit coupling and no counterpoise correction. The second continuum is C-PCM, with 1.2 times the van der Waals radii (1.32 Å for H, and at least 2.4 Å for metals) and no surface tensions. The values in a vacuum are on the same structures. There most ions with two or more negative charges don't bind their last electrons, which only the basis holds in. CCSD(T) is a composite estimate of its basis limit in a vacuum, with ωB97M-V's solvation energy added: Hartree–Fock in quadruple zeta, MP2's correlation extrapolated from triple and quadruple zeta (both by PySCF), and Psi4's DLPNO-CCSD(T) less its local MP2 in triple zeta, with its normal cut-offs, but for a tight one on pairs and looser ones on triples. The bases are jun-cc-pV(n+d)Z for H, B to F and Al to Cl, cc-pwCVnZ for the d block, and aug-cc-pwCVnZ less its highest diffuse shell for the heavier p block, with core potentials from Cu on. The d block's outer cores and the heavier p block's d shells are correlated, and other cores are frozen. On 14 small reactions of ours, the local approximation was 0.014 eV (0.6% of their mean size) from canonical CCSD(T) on average, and at most 0.04 eV (3%), and bound every complex a little too weakly.", "charges_and_bond_orders": "Charges, Wiberg's bond orders (both in intrinsic atomic orbitals) and frontier levels are ωB97M-V's in SMD. Atoms are numbered by their lines in that point's own structure, and angles are in degrees.", "free_energies": "A free energy adds to each method's energy the zero-point and thermal terms of a rigid rotor and harmonic oscillator, with Grimme's free-rotor entropy for soft modes, at 1 mol/L. Each state is the lowest arrangement that was found for it, with no symmetry number or entropy of conformers, so values are for one bond. Changes of conformer and of hydrogen bonds, the moves of protons away from an intermediate's centre or within the reactants' and products' complexes, and a metal's uptake of water are all taken to be fast.", "barriers_and_rates": "The barrier is the largest rise in free energy along the path, from the separate reactants, their complex, or any intermediate that is reached before that rise's top. B3LYP-D4, with estimated thermal terms, judges which minima off the path are so reached. But where such a minimum seemed deep enough to raise the barrier, and its way in lay within about 30 kJ/mol of that top, ωB97M-V at 25 °C settles it for all methods. Every method's barrier is along the path that is lowest by ωB97M-V, which needn't be its own lowest. Rates are Eyring's, with no tunnelling or recrossing. The continuum is that of pure water at 25 °C at every temperature, which is a rough stand-in for a hot or concentrated bath, and its own entropy is counted in the energy. Bringing molecules together costs a gas's entropy here, so a barrier from the separate reactants probably grows too fast with temperature, by roughly 15 kJ/mol in 100 K, and these rates give no reliable activation energy."}, "known_errors": "These calculations missed their check against measurements, in every method. On 31 measured rates of molecules in water, ωB97M-V's barriers are 13 kJ/mol (17%) off on average, which is over a hundredfold in rate. It orders 49 of 53 clearly different pairs of molecules' rates rightly, but its differences are about as far off as the measured ones are large. Against 19 etch rates of Si, Ge and their compounds, each taken as one site's barrier, it's 27 kJ/mol (30%) off, and orders only 16 of 21 clear pairs rightly, so it doesn't predict selectivities. Its 22 activation energies are 30 kJ/mol (51%) too low on average. No molecule tested an oxidation, fluoride's attack on Si, or any bond of Si or Ge but Si–O, and nothing tested HfO₂, ZrO₂, a low-k film or any III–V compound but AlN. For metals, ωB97M-V's barriers are 15 kJ/mol (29%) too low on average for eight exchanges on dissolved Al and Ga. Against nine etch rates of metals' oxides they are 44 (54%) too low, and order only 8 of 14 clear pairs rightly. The products' complex is the lowest oxidised form that was found, which may lie further steps beyond the last saddle. In our own tests, three new searches in place of the one, with an earlier and less thorough way of following them up, moved 102 barriers by 4 kJ/mol (6%) on average, 13 of them by over 10, and by at most 26. Converging and vibrating the structures again in a triple-zeta basis on every atom moved 21 smaller cases' barriers by 1.2 kJ/mol (1.4%) on average, and by at most 4. The forces leave out the grid's response. Adding it, on a finer grid, moved 34 structures' free energies by 0.3 kJ/mol on average (0.4% of a typical barrier), and by at most 3.", "separate_reactants": {"about": "The zero of every level is the cluster alone at 1 mol/L, and the etchant together with its waters at 1 mol/L, each in the continuum. Its metal has taken up no more water there, so the other levels include any that it then binds.", "cluster": {"centre": "Al2", "centre's_charge": 1.34, "centre's_neighbours": [{"atoms": "Al2–As5", "group": "AsH₂, which leaves", "length_ang": 2.455, "bond_order": 0.82, "charge": -0.32}, {"atoms": "Al2–O1", "group": "OH", "length_ang": 1.747, "bond_order": 0.64, "charge": -1.0, "hydrogen_bonds_accepted": 0, "angle_from_the_leaving_atom": 115}, {"atoms": "Al2–O3", "group": "OH", "length_ang": 1.746, "bond_order": 0.65, "charge": -0.99, "hydrogen_bonds_accepted": 0, "angle_from_the_leaving_atom": 116}, {"atoms": "Al2–O4", "group": "OH₂", "length_ang": 1.915, "bond_order": 0.35, "charge": -0.7, "hydrogen_bonds_accepted": 0, "angle_from_the_leaving_atom": 111}], "highest_filled_eV": -8.456, "lowest_empty_eV": 0.601}, "etchant_with_its_waters": {"molecules": "Br₂ + 3 H₂O", "highest_filled_eV": -10.141}}, "mechanism": "oxidation in several steps", "lowest_path_found": [{"point": "the reactants' complex", "molecules": "AlAsH₆O₃ + Br₂ + 3 H₂O", "free_energy_at_25_C_kJ_per_mol": {"ωB97M-V": 4.7, "PBE0-D3(BJ)": -3.6, "r²SCAN-D4": -3.0, "LC-ωPBE-D3(BJ)": 1.3, "ωB97M-V in C-PCM": -2.2}, "energy_without_thermal_terms_by_ωB97M-V_kJ_per_mol": -65.6, "centre": "Al2", "centre's_charge": 1.3, "centre's_neighbours": [{"atoms": "Al2–As5", "group": "AsH₂, which leaves", "length_ang": 2.46, "bond_order": 0.83, "charge": -0.32}, {"atoms": "Al2–O1", "group": "OH₂", "length_ang": 1.863, "bond_order": 0.41, "charge": -0.75, "hydrogen_bonds_accepted": 0, "angle_from_the_leaving_atom": 102}, {"atoms": "Al2–O3", "group": "OH", "length_ang": 1.749, "bond_order": 0.65, "charge": -0.99, "hydrogen_bonds_accepted": 0, "angle_from_the_leaving_atom": 122}, {"atoms": "Al2–O4", "group": "OH", "length_ang": 1.765, "bond_order": 0.59, "charge": -0.94, "hydrogen_bonds_accepted": 1, "angle_from_the_leaving_atom": 113}]}, {"point": "held point 1", "what": "No lower saddle was found for this part, in which As5–Br6 forms and Br6–Br7 breaks. In its place this is the structure relaxed with As5–Br6 held apart, from which DFT falls to the bonded side when it's let go.", "force_left_on_that_bond_eV_per_ang": 0.14, "free_energy_at_25_C_kJ_per_mol": {"ωB97M-V": 3.1, "PBE0-D3(BJ)": -3.2, "r²SCAN-D4": 0.4, "LC-ωPBE-D3(BJ)": -2.8, "ωB97M-V in C-PCM": -3.8}, "energy_without_thermal_terms_by_ωB97M-V_kJ_per_mol": -62.7, "note": "By ωB97M-V, with the thermal terms, it lies under a neighbouring minimum, and so is no barrier from that side.", "centre": "Al2", "centre's_charge": 1.32, "centre's_neighbours": [{"atoms": "Al2–As5", "group": "AsH₂, which leaves", "length_ang": 2.471, "bond_order": 0.81, "charge": -0.31}, {"atoms": "Al2–O1", "group": "OH", "length_ang": 1.753, "bond_order": 0.64, "charge": -0.99, "hydrogen_bonds_accepted": 0, "angle_from_the_leaving_atom": 112}, {"atoms": "Al2–O3", "group": "OH", "length_ang": 1.762, "bond_order": 0.59, "charge": -0.94, "hydrogen_bonds_accepted": 1, "angle_from_the_leaving_atom": 119}, {"atoms": "Al2–O4", "group": "OH₂", "length_ang": 1.841, "bond_order": 0.43, "charge": -0.76, "hydrogen_bonds_accepted": 0, "angle_from_the_leaving_atom": 104}], "other_changing_bonds": [{"atoms": "As5–Br6", "length_ang": 4.385, "bond_order": 0}]}, {"point": "intermediate 1", "what": "an intermediate with the bond whole, and no new group other than water on the metal, after the oxidant has split", "molecules": "AlAsH₈O₄Br⁺ + Br⁻ + 2 H₂O", "free_energy_at_25_C_kJ_per_mol": {"ωB97M-V": -206.6, "PBE0-D3(BJ)": -205.3, "r²SCAN-D4": -208.2, "LC-ωPBE-D3(BJ)": -212.8, "ωB97M-V in C-PCM": -207.9}, "energy_without_thermal_terms_by_ωB97M-V_kJ_per_mol": -288.9, "centre": "Al2", "centre's_charge": 1.44, "centre's_neighbours": [{"atoms": "Al2–As5", "group": "AsH₂(Br), which leaves", "length_ang": 2.703, "bond_order": 0.4, "charge": 0.46}, {"atoms": "Al2–O1", "group": "OH", "length_ang": 1.75, "bond_order": 0.62, "charge": -0.95, "hydrogen_bonds_accepted": 1, "angle_from_the_leaving_atom": 112}, {"atoms": "Al2–O3", "group": "OH", "length_ang": 1.751, "bond_order": 0.63, "charge": -0.94, "hydrogen_bonds_accepted": 1, "angle_from_the_leaving_atom": 115}, {"atoms": "Al2–O4", "group": "OH₂", "length_ang": 1.914, "bond_order": 0.37, "charge": -0.73, "hydrogen_bonds_accepted": 0, "angle_from_the_leaving_atom": 76}, {"atoms": "Al2–O9", "group": "OH₂", "length_ang": 1.918, "bond_order": 0.37, "charge": -0.7, "hydrogen_bonds_accepted": 0, "angle_from_the_leaving_atom": 88}], "imaginary_modes_counted_as_real_per_cm": ["14i"]}, {"point": "held point 2", "what": "No lower saddle was found for this part, in which As5–O10 forms. In its place this is the structure relaxed with As5–O10 held apart, from which DFT falls to the bonded side when it's let go.", "force_left_on_that_bond_eV_per_ang": 0.05, "free_energy_at_25_C_kJ_per_mol": {"ωB97M-V": -208.6, "PBE0-D3(BJ)": -204.3, "r²SCAN-D4": -206.3, "LC-ωPBE-D3(BJ)": -215.3, "ωB97M-V in C-PCM": -192.9}, "energy_without_thermal_terms_by_ωB97M-V_kJ_per_mol": -287.1, "note": "By ωB97M-V, with the thermal terms, it lies under a neighbouring minimum, and so is no barrier from that side.", "centre": "Al2", "centre's_charge": 1.45, "centre's_neighbours": [{"atoms": "Al2–As5", "group": "AsH₂(Br), which leaves", "length_ang": 2.785, "bond_order": 0.37, "charge": 0.46}, {"atoms": "Al2–O1", "group": "OH", "length_ang": 1.738, "bond_order": 0.67, "charge": -0.97, "hydrogen_bonds_accepted": 0, "angle_from_the_leaving_atom": 113}, {"atoms": "Al2–O3", "group": "OH", "length_ang": 1.748, "bond_order": 0.62, "charge": -0.95, "hydrogen_bonds_accepted": 1, "angle_from_the_leaving_atom": 113}, {"atoms": "Al2–O4", "group": "OH₂", "length_ang": 1.897, "bond_order": 0.37, "charge": -0.72, "hydrogen_bonds_accepted": 0, "angle_from_the_leaving_atom": 82}, {"atoms": "Al2–O8", "group": "OH₂", "length_ang": 1.925, "bond_order": 0.37, "charge": -0.7, "hydrogen_bonds_accepted": 0, "angle_from_the_leaving_atom": 82}], "other_changing_bonds": [{"atoms": "As5–O10", "length_ang": 3.448, "bond_order": 0}], "other_imaginary_modes_counted_as_real_per_cm": ["14i"]}, {"point": "intermediate 2", "what": "an intermediate with the bond whole, and no new group other than water on the metal, after the oxidant has split", "molecules": "AlAsH₁₀O₅Br⁺ + Br⁻ + H₂O", "free_energy_at_25_C_kJ_per_mol": {"ωB97M-V": -208.1, "PBE0-D3(BJ)": -207.0, "r²SCAN-D4": -213.6, "LC-ωPBE-D3(BJ)": -212.3, "ωB97M-V in C-PCM": -200.3}, "energy_without_thermal_terms_by_ωB97M-V_kJ_per_mol": -301.7, "centre": "Al2", "centre's_charge": 1.41, "centre's_neighbours": [{"atoms": "Al2–As5", "group": "AsH₂(Br)(O), which leaves", "length_ang": 2.688, "bond_order": 0.42, "charge": 0.52}, {"atoms": "Al2–O1", "group": "OH", "length_ang": 1.755, "bond_order": 0.61, "charge": -0.95, "hydrogen_bonds_accepted": 1, "angle_from_the_leaving_atom": 113}, {"atoms": "Al2–O3", "group": "OH", "length_ang": 1.736, "bond_order": 0.67, "charge": -0.97, "hydrogen_bonds_accepted": 0, "angle_from_the_leaving_atom": 115}, {"atoms": "Al2–O4", "group": "OH₂", "length_ang": 1.936, "bond_order": 0.35, "charge": -0.7, "hydrogen_bonds_accepted": 0, "angle_from_the_leaving_atom": 84}, {"atoms": "Al2–O8", "group": "OH₂", "length_ang": 1.941, "bond_order": 0.36, "charge": -0.7, "hydrogen_bonds_accepted": 0, "angle_from_the_leaving_atom": 84}]}, {"point": "saddle 1", "what": "Between the two ends of its descents, Al2–As5 breaks.", "unstable_mode_per_cm": "48i", "that_mode_mostly_changes": ["Al2–As5"], "free_energy_at_25_C_kJ_per_mol": {"ωB97M-V": -207.8, "PBE0-D3(BJ)": -206.4, "r²SCAN-D4": -212.1, "LC-ωPBE-D3(BJ)": -209.3, "ωB97M-V in C-PCM": -200.6}, "energy_without_thermal_terms_by_ωB97M-V_kJ_per_mol": -295.8, "centre": "Al2", "centre's_charge": 1.47, "centre's_neighbours": [{"atoms": "Al2–As5", "group": "AsH₂(Br)(O), which leaves", "length_ang": 2.86, "bond_order": 0.33, "charge": 0.49}, {"atoms": "Al2–O1", "group": "OH", "length_ang": 1.748, "bond_order": 0.62, "charge": -0.96, "hydrogen_bonds_accepted": 1, "angle_from_the_leaving_atom": 101}, {"atoms": "Al2–O3", "group": "OH", "length_ang": 1.736, "bond_order": 0.68, "charge": -0.97, "hydrogen_bonds_accepted": 0, "angle_from_the_leaving_atom": 123}, {"atoms": "Al2–O4", "group": "OH₂", "length_ang": 1.906, "bond_order": 0.37, "charge": -0.7, "hydrogen_bonds_accepted": 0, "angle_from_the_leaving_atom": 81}, {"atoms": "Al2–O8", "group": "OH₂", "length_ang": 1.896, "bond_order": 0.38, "charge": -0.72, "hydrogen_bonds_accepted": 0, "angle_from_the_leaving_atom": 80}]}, {"point": "the products' complex", "molecules": "AlH₈O₅⁺ + AsH₂Br₂⁻ + H₂O", "free_energy_at_25_C_kJ_per_mol": {"ωB97M-V": -283.3, "PBE0-D3(BJ)": -278.9, "r²SCAN-D4": -289.1, "LC-ωPBE-D3(BJ)": -275.6, "ωB97M-V in C-PCM": -272.7}, "energy_without_thermal_terms_by_ωB97M-V_kJ_per_mol": -365.8, "centre": "Al2", "centre's_charge": 1.52, "centre's_neighbours": [{"atoms": "Al2–As5", "group": "AsH₂(Br)(Br), which leaves", "length_ang": 4.286, "bond_order": 0, "charge": 0.34}, {"atoms": "Al2–O1", "group": "OH", "length_ang": 1.751, "bond_order": 0.64, "charge": -0.99, "hydrogen_bonds_accepted": 0}, {"atoms": "Al2–O3", "group": "OH", "length_ang": 1.75, "bond_order": 0.63, "charge": -0.99, "hydrogen_bonds_accepted": 0}, {"atoms": "Al2–O4", "group": "OH₂", "length_ang": 1.869, "bond_order": 0.4, "charge": -0.72, "hydrogen_bonds_accepted": 0}, {"atoms": "Al2–O9", "group": "OH₂", "length_ang": 1.988, "bond_order": 0.32, "charge": -0.69, "hydrogen_bonds_accepted": 0}, {"atoms": "Al2–O10", "group": "OH₂", "length_ang": 1.96, "bond_order": 0.34, "charge": -0.7, "hydrogen_bonds_accepted": 0}]}], "barrier": {"at_25_C_kJ_per_mol": {"ωB97M-V": 4.7, "PBE0-D3(BJ)": 1.0, "r²SCAN-D4": 3.4, "LC-ωPBE-D3(BJ)": 3.4, "ωB97M-V in C-PCM": 15.0}, "range_over_the_methods_kJ_per_mol": 14.0, "by_ωB97M-V_it_runs": "from the separate reactants to the reactants' complex", "its_parts_by_ωB97M-V_kJ_per_mol": {"energy_in_a_vacuum": -145.4, "the_continuum": 79.8, "zero_point_energy": 10.7, "thermal_enthalpy": -3.0, "minus_T_times_entropy": 62.6}, "the_same_rise_by_the_structures'_B3LYP-D4_kJ_per_mol": -5.3}, "rates": [{"celsius": 25, "barrier_by_ωB97M-V_kJ_per_mol": 4.7, "log10_of_the_rate_per_second_with_1_mol_per_L_of_etchant": {"ωB97M-V": 12.0, "PBE0-D3(BJ)": 12.6, "r²SCAN-D4": 12.2, "LC-ωPBE-D3(BJ)": 12.2, "ωB97M-V in C-PCM": 10.2}}, {"celsius": 80, "barrier_by_ωB97M-V_kJ_per_mol": 16.6, "log10_of_the_rate_per_second_with_1_mol_per_L_of_etchant": {"ωB97M-V": 10.4, "PBE0-D3(BJ)": 11.5, "r²SCAN-D4": 11.0, "LC-ωPBE-D3(BJ)": 10.9, "ωB97M-V in C-PCM": 10.7}}], "another_path": {"mechanism": "oxidation in several steps", "points": ["the reactants' complex", "held point 1", "intermediate 1", {"point": "held point 3", "what": "No lower saddle was found for this part, in which As5–Br6 forms and Al2–As5 breaks. In its place this is the structure relaxed with As5–Br6 held apart, from which DFT falls to the bonded side when it's let go.", "force_left_on_that_bond_eV_per_ang": 0.07, "free_energy_at_25_C_kJ_per_mol": {"ωB97M-V": -208.3, "PBE0-D3(BJ)": -202.2, "r²SCAN-D4": -205.6, "LC-ωPBE-D3(BJ)": -211.7, "ωB97M-V in C-PCM": -208.6}, "energy_without_thermal_terms_by_ωB97M-V_kJ_per_mol": -286.4, "note": "By ωB97M-V, with the thermal terms, it lies under a neighbouring minimum, and so is no barrier from that side.", "centre": "Al2", "centre's_charge": 1.45, "centre's_neighbours": [{"atoms": "Al2–As5", "group": "AsH₂(Br), which leaves", "length_ang": 2.799, "bond_order": 0.36, "charge": 0.45}, {"atoms": "Al2–O1", "group": "OH", "length_ang": 1.753, "bond_order": 0.62, "charge": -0.95, "hydrogen_bonds_accepted": 1, "angle_from_the_leaving_atom": 106}, {"atoms": "Al2–O3", "group": "OH", "length_ang": 1.741, "bond_order": 0.67, "charge": -0.98, "hydrogen_bonds_accepted": 0, "angle_from_the_leaving_atom": 119}, {"atoms": "Al2–O4", "group": "OH₂", "length_ang": 1.903, "bond_order": 0.38, "charge": -0.72, "hydrogen_bonds_accepted": 0, "angle_from_the_leaving_atom": 82}, {"atoms": "Al2–O9", "group": "OH₂", "length_ang": 1.912, "bond_order": 0.36, "charge": -0.72, "hydrogen_bonds_accepted": 0, "angle_from_the_leaving_atom": 80}], "other_changing_bonds": [{"atoms": "As5–Br6", "length_ang": 3.988, "bond_order": 0}], "other_imaginary_modes_counted_as_real_per_cm": ["24i"]}, "the products' complex"], "barrier_at_25_C_kJ_per_mol": {"ωB97M-V": 4.7, "PBE0-D3(BJ)": 4.8, "r²SCAN-D4": 8.0, "LC-ωPBE-D3(BJ)": 1.3, "ωB97M-V in C-PCM": 0.0}}, "ways_into_side_wells": [{"from": "intermediate 1", "to": "an intermediate with the bond whole, and no new group other than water on the metal, after the oxidant has split", "point": "held point 4", "what": "No lower saddle was found for this part, in which As5–Br6 forms. In its place this is the structure relaxed with As5–Br6 held apart, from which DFT falls to the bonded side when it's let go.", "force_left_on_that_bond_eV_per_ang": 0.03, "free_energy_at_25_C_kJ_per_mol": {"ωB97M-V": -201.8, "PBE0-D3(BJ)": -198.8, "r²SCAN-D4": -202.7, "LC-ωPBE-D3(BJ)": -207.1, "ωB97M-V in C-PCM": -203.5}, "energy_without_thermal_terms_by_ωB97M-V_kJ_per_mol": -287.7, "centre": "Al2", "centre's_charge": 1.44, "centre's_neighbours": [{"atoms": "Al2–As5", "group": "AsH₂(Br), which leaves", "length_ang": 2.747, "bond_order": 0.39, "charge": 0.45}, {"atoms": "Al2–O1", "group": "OH", "length_ang": 1.75, "bond_order": 0.63, "charge": -0.94, "hydrogen_bonds_accepted": 1, "angle_from_the_leaving_atom": 112}, {"atoms": "Al2–O3", "group": "OH", "length_ang": 1.751, "bond_order": 0.63, "charge": -0.94, "hydrogen_bonds_accepted": 1, "angle_from_the_leaving_atom": 115}, {"atoms": "Al2–O4", "group": "OH₂", "length_ang": 1.899, "bond_order": 0.38, "charge": -0.74, "hydrogen_bonds_accepted": 0, "angle_from_the_leaving_atom": 82}, {"atoms": "Al2–O9", "group": "OH₂", "length_ang": 1.93, "bond_order": 0.37, "charge": -0.7, "hydrogen_bonds_accepted": 0, "angle_from_the_leaving_atom": 83}], "other_changing_bonds": [{"atoms": "As5–Br6", "length_ang": 3.989, "bond_order": 0}]}], "net_reaction": {"about": "That bond's reaction with the neutral reagent, between separate molecules in the continuum with no explicit water, each at 1 mol/L but for water, which is pure. The path's own products may differ from these, as by taking up water. Against eight measured equilibria, ωB97M-V's net reactions are 28 kJ/mol (109%) too favourable for the four in which HF replaces a borate's OH, and 6 (47%) off on average for the rest.", "smiles": "BrBr + [OH][Al]([OH])(<-[OH2])[AsH2] >> [AsH2]Br + [OH][Al]([OH])(<-[OH2])[Br]", "free_energy_at_25_C_kJ_per_mol": {"ωB97M-V": -267.2, "PBE0-D3(BJ)": -258.2, "r²SCAN-D4": -264.3, "LC-ωPBE-D3(BJ)": -262.8, "CCSD(T)": -263.1, "ωB97M-V in C-PCM": -254.0}, "energy_without_thermal_terms_by_ωB97M-V_kJ_per_mol": -267.2}, "other_saddles_or_held_points": {"about": "These are the structures' own B3LYP-D4 energies, with no thermal terms, above the reactants' complex. None is on the paths above.", "list": [{"between": ["the products' complex", "an intermediate with the bond whole, and a new group other than water on the metal, after the oxidant has split"], "is_a_saddle": true, "energy_kJ_per_mol": -204.1, "changing_bonds_ang": ["Al–As 2.90"]}, {"between": ["intermediate 2", "an intermediate with the bond whole, and a new group other than water on the metal, after the oxidant has split"], "is_a_saddle": true, "energy_kJ_per_mol": -176.0, "changing_bonds_ang": ["Al–Br 3.35"]}, {"between": ["the products' complex", "a side reaction's product"], "is_a_saddle": true, "energy_kJ_per_mol": 34.1, "changing_bonds_ang": ["Al–As 2.91", "Al–Br 3.48", "As–Br 3.04"]}, {"between": ["the reactants' complex", "a side reaction's product"], "is_a_saddle": true, "energy_kJ_per_mol": 47.4, "changing_bonds_ang": ["O–Br 2.46", "As–H 1.78", "O–H 1.24", "O–H 1.02"]}, {"between": ["the reactants' complex", "an intermediate with the bond whole, and no new group other than water on the metal"], "is_a_saddle": true, "energy_kJ_per_mol": 55.8, "changing_bonds_ang": ["As–H 1.76", "O–H 1.27"]}, {"between": ["intermediate 1", "a side reaction's product"], "is_a_saddle": true, "energy_kJ_per_mol": 58.0, "changing_bonds_ang": ["As–Br 3.35", "As–H 1.71", "O–H 1.02", "O–H 1.33"]}, {"between": ["an intermediate with the bond whole, and no new group other than water on the metal", "a side reaction's product"], "is_a_saddle": false, "energy_kJ_per_mol": 67.7, "changing_bonds_ang": ["Al–As 4.40"]}]}, "starts_in_the_search": 19526, "doubts": ["Some of these results are doubtful; see the notes after them."], "series": ["Al(OH)₂(H₂O) bound to an element of group V, in which what changes is the group that leaves", "M(OH)₂(H₂O)–AsH₂, in which what changes is the element M", "Al(OH)₂(H₂O)–AsH₂ with each etchant"], "structures_ang": {"the separate cluster": ["O 0.458 1.807 -0.944", "Al -0.248 0.541 0.032", "O -1.891 0.882 0.514", "O -0.658 -0.780 -1.293", "As 1.225 -0.371 1.772", "H 1.418 1.811 -1.053", "H -2.032 1.313 1.367", "H 0.033 -1.028 -1.933", "H -1.110 -1.601 -1.029", "H 2.277 -0.845 0.769", "H 0.527 -1.729 1.798"], "the reactants' complex": ["O 0.485 0.611 0.977", "Al 1.433 -0.362 -0.298", "O 2.558 -1.347 0.610", "O 0.344 -1.520 -1.063", "As 2.181 1.406 -1.837", "Br -3.972 -0.406 -2.231", "Br -2.447 1.140 -1.289", "O -1.478 -2.647 0.559", "O -0.665 2.730 -0.178", "O -1.261 -0.675 2.377", "H 0.064 1.455 0.660", "H 3.200 -0.892 1.172", "H -0.097 -1.235 -1.875", "H -0.830 -2.256 -0.092", "H 3.274 1.932 -0.909", "H 3.152 0.523 -2.618", "H -1.414 -1.455 1.776", "H -2.329 -2.666 0.097", "H -1.047 3.511 0.254", "H -0.065 3.070 -0.865", "H -0.185 0.125 1.575", "H -0.902 -1.044 3.198"], "held point 1": ["O 1.849 2.601 -0.669", "Al 0.517 1.588 -0.146", "O 0.832 1.066 1.508", "O 0.537 0.001 -1.078", "As -1.681 2.574 -0.697", "Br -2.250 -1.428 1.002", "Br -2.069 -3.662 1.695", "O 1.462 -1.356 2.423", "O 1.365 -2.249 -0.112", "O -1.391 -0.374 -2.836", "H 1.736 3.091 -1.495", "H 0.985 1.758 2.166", "H 2.265 -2.470 -0.395", "H 0.885 -0.883 -0.711", "H -1.787 3.402 0.582", "H -2.506 1.417 -0.116", "H 0.755 -1.664 3.009", "H 1.194 -0.436 2.140", "H 1.433 -2.041 0.859", "H -0.196 -0.182 -1.742", "H -1.985 0.390 -2.748", "H -1.950 -1.143 -2.639"], "intermediate 1": ["O 0.572 1.784 0.126", "Al 0.246 0.212 -0.571", "O 1.200 -0.883 -1.549", "O 0.751 -0.708 1.030", "As -2.082 -0.815 0.340", "Br -1.634 3.875 -1.421", "Br -4.122 -0.495 -0.865", "O 1.279 1.310 2.663", "O -0.733 0.942 -2.050", "O 2.402 -2.579 0.152", "H 0.094 2.557 -0.231", "H 1.148 -0.818 -2.512", "H 1.393 -1.467 0.924", "H 1.004 -0.127 1.803", "H -2.582 -0.368 1.693", "H -2.211 -2.305 0.543", "H 0.575 1.504 3.301", "H 0.993 1.739 1.813", "H -1.162 1.847 -1.963", "H -1.236 0.407 -2.685", "H 2.029 -3.473 0.133", "H 2.077 -2.139 -0.675"], "held point 2": ["O -1.038 -2.135 -0.634", "Al -0.787 -0.415 -0.603", "O -1.746 0.956 -1.109", "O -1.477 -0.293 1.160", "As 1.565 0.299 0.707", "Br 1.681 2.341 -3.125", "Br 2.856 -1.648 1.262", "O 0.367 -0.363 -2.144", "O -0.602 -1.940 2.970", "O -0.093 3.129 -0.358", "H -0.720 -2.630 -1.400", "H -1.712 1.198 -2.045", "H -1.536 0.588 1.565", "H -1.148 -0.936 1.870", "H 1.589 0.923 2.083", "H 2.695 1.083 0.085", "H 0.791 0.499 -2.450", "H 1.034 -1.063 -2.248", "H -1.321 -2.336 3.488", "H -0.154 -2.694 2.552", "H -0.760 2.425 -0.512", "H 0.517 3.012 -1.117"], "intermediate 2": ["O -1.523 -0.294 1.059", "Al -1.051 0.687 -0.319", "O -1.975 1.703 -1.380", "O -1.324 -0.841 -1.476", "As 1.529 0.387 -1.007", "Br 0.830 0.754 3.387", "Br 1.672 1.881 -3.024", "O -0.373 2.124 0.796", "O 1.816 -1.086 0.793", "O -0.434 -2.619 0.318", "H -1.179 -0.037 1.931", "H -2.015 2.647 -1.177", "H -1.071 -0.794 -2.413", "H -0.753 -3.489 0.603", "H 2.147 -0.766 -1.745", "H 2.727 1.035 -0.375", "H 0.139 2.847 0.393", "H 0.101 1.849 1.634", "H 1.113 -1.769 0.680", "H 1.560 -0.587 1.605", "H -0.986 -1.696 -1.102", "H -0.951 -1.936 0.821"], "saddle 1": ["O -1.228 -1.452 1.317", "Al -1.225 -0.246 0.053", "O -2.437 0.616 -0.844", "O -0.997 -1.472 -1.389", "As 1.579 0.106 -0.390", "Br 0.839 -4.073 -1.207", "Br 1.946 2.091 -1.904", "O -0.874 1.149 1.287", "O 1.565 -1.819 1.077", "O -0.313 3.472 0.284", "H -1.471 -2.355 1.069", "H -2.775 1.441 -0.473", "H -0.986 -1.143 -2.303", "H 0.366 3.298 -0.397", "H 2.510 -0.761 -1.201", "H 2.568 0.627 0.623", "H -0.646 2.076 0.936", "H -0.275 0.961 2.029", "H 1.500 -2.571 0.439", "H 0.646 -1.752 1.428", "H -0.400 -2.279 -1.341", "H 0.108 4.086 0.907"], "the products' complex": ["O 2.312 -1.134 -1.929", "Al 1.304 -0.541 -0.626", "O 1.738 -0.309 1.053", "O -0.426 -0.045 -1.131", "As -2.181 -0.354 1.861", "Br -1.579 -3.036 1.925", "Br -2.561 2.302 2.151", "O -1.330 2.360 -0.941", "O 1.837 1.346 -0.947", "O 0.659 -2.372 -0.352", "H 2.865 -0.502 -2.405", "H 1.579 -1.040 1.664", "H -1.170 -0.633 -0.922", "H -0.761 0.917 -1.060", "H -2.835 -0.547 3.224", "H -0.803 -0.142 2.466", "H -0.623 3.021 -1.015", "H -1.683 2.464 -0.029", "H 1.489 2.023 -0.341", "H 1.745 1.710 -1.844", "H -0.026 -2.581 0.332", "H 0.449 -2.906 -1.136"], "held point 3": ["O 0.406 0.013 -1.533", "Al 0.362 -0.921 -0.050", "O 0.969 -2.474 0.452", "O -1.405 -1.518 -0.428", "As -0.982 0.674 1.817", "Br -3.109 -2.695 1.983", "Br -0.201 2.941 1.696", "O 2.727 1.826 -0.839", "O 1.855 -0.043 0.761", "O -2.221 0.525 -1.924", "H 1.123 0.658 -1.637", "H 0.391 -3.236 0.319", "H -1.952 -0.858 -0.942", "H -1.968 -1.911 0.303", "H -2.455 1.003 1.754", "H -0.859 0.530 3.316", "H 3.639 1.769 -1.165", "H 2.618 2.745 -0.544", "H 2.527 -0.574 1.217", "H 2.303 0.697 0.246", "H -2.534 0.310 -2.816", "H -1.232 0.539 -1.987"], "held point 4": ["O 0.706 0.303 -1.885", "Al 0.560 -0.254 -0.232", "O 0.618 -1.842 0.502", "O -1.335 -0.308 -0.334", "As 0.016 1.808 1.499", "Br 3.105 0.032 3.292", "Br -1.651 3.267 0.583", "O -1.813 0.595 -2.781", "O 2.387 0.156 0.233", "O -1.918 -2.687 0.685", "H 1.566 0.579 -2.226", "H 1.453 -2.173 0.856", "H -1.765 -1.161 -0.038", "H -1.736 0.003 -1.195", "H -0.639 1.603 2.844", "H 1.005 2.881 1.885", "H -2.108 1.518 -2.828", "H -0.827 0.637 -2.702", "H 2.665 0.101 1.204", "H 2.771 0.977 -0.120", "H -0.928 -2.649 0.711", "H -2.133 -3.386 0.048"]}, "notes_on_the_results": {"doubts": ["The highest point of the climb is the reactants' complex, and no saddle, so the barrier is only a rough one."]}, "run_times": ["search by a learned potential (OrbMol-v2) plus a model of solvation, 8 runs (11 to 22 atoms): 92 to 2,249 s each on 16 vCPUs (AMD EPYC, Intel Xeon).", "convergence of saddles, with the descents to their ends, by B3LYP-D4 in C-PCM water, in PySCF, 21 runs (22 atoms): 102 to 3,471 s each on 8 vCPUs (AMD EPYC, Intel Xeon).", "relaxation of the lowest candidates by B3LYP-D4 in C-PCM water, in PySCF, 9 runs (22 atoms): 593 to 898 s each on 8 vCPUs (AMD EPYC, Intel Xeon).", "vibrations by B3LYP-D4 in C-PCM water, in PySCF, 15 runs (22 atoms): 782 to 2,001 s each on 16 vCPUs (AMD EPYC, Intel Xeon).", "def2-TZVPD single points in PySCF, in four functionals in SMD water, and in ωB97M-V also in C-PCM and a vacuum, 24 runs (2 to 22 atoms): 29 to 2,197 s each on 4 vCPUs (AMD EPYC, Intel Xeon).", "relaxation of the lowest candidates by B3LYP-D4 in C-PCM water, in PySCF, 5 runs (2 to 11 atoms): 15 to 268 s each on 4 vCPUs (AMD EPYC).", "vibrations by B3LYP-D4 in C-PCM water, in PySCF, 5 runs (2 to 11 atoms): 10 to 253 s each on 4 vCPUs (AMD EPYC, Intel Xeon).", "search by a learned potential (OrbMol-v2) plus a model of solvation, 3 runs (2 to 9 atoms): 14 to 210 s each on 4 vCPUs (AMD EPYC, Intel Xeon)."]}